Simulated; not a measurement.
{"formula": "LaRuIr2Al4", "space_group": "R-3m", "property": "orbital make-up of the electronic states", "method": {"name": "r²SCAN, with Löwdin's projections of the states", "program": "our DFT code", "known_error": "In our tests on 61 crystals, our DFT code and VASP agreed within 0.05 eV on a centre and 1 point on a share nine times in ten, but another choice of orbitals often changes a share by 10 to 60% of itself, and typically moves a centre by 0.1 eV, or by 0.3 for an early metal's d and 0.7 for a metal's p."}, "notes": ["Our DFT code projects the states on free atoms' orbitals, made orthogonal by Löwdin's method, and our own script averages over energy, so counts and shares are approximate.", "A shell's centre is the mean energy of the middle 80% of its filled states, over all its element's atoms, and its marks are the means around their 10% and 90% points. Its count includes its share of the bonds, so a formally empty shell has one too.", "Energies are from the Fermi level, and states are counted down to −12 eV, or −17 for La 5d and Al 3p. A shell may have gaps between its marks, so its centre is a mean and needn't be a level. Weight in a distant band can pull a mark far out, and the centre too.", "Densities of states are of both spins, and are converged to about 5%, except beside narrow peaks and in dips. Those at the Fermi level are averaged over about 0.1 eV, so beside a steep edge they take in its tail.", "The rest of the states lies in shells that aren't named, such as most elements' outer s, or in no orbital, as between the atoms. Most metals' empty p shells aren't projected on, so their neighbours' counts and shares take in part of that weight.", "The d shell of La is wide enough to take in part of the neighbours' states, so its weight in the filled states and at the Fermi level can be too high.", "The f shell of La is empty in the free atom, so its count is mixed in from other states, and its weight in the filled states and at the Fermi level depends much on the projection.", "These states are calculated without spin–orbit coupling, which would split Ir 5d."], "values": {"filled_shells": {"La 5d": {"electrons_per_atom": 2.2, "centre_eV": -1.76, "lower_mark_eV": -5.2, "upper_mark_eV": -0.2}, "La 4f": {"electrons_per_atom": 0.1, "centre_eV": -1.47, "lower_mark_eV": -4.1, "upper_mark_eV": -0.2}, "Ru 4d": {"electrons_per_atom": 7.7, "centre_eV": -2.45, "lower_mark_eV": -5.5, "upper_mark_eV": -0.8}, "Ir 5d": {"electrons_per_atom": 8.2, "centre_eV": -2.83, "lower_mark_eV": -5.0, "upper_mark_eV": -1.1}, "Al 3p": {"electrons_per_atom": 2.1, "centre_eV": -3.6, "lower_mark_eV": -7.6, "upper_mark_eV": -0.7}}, "states_at_the_fermi_level_per_eV_per_atom": 0.41, "mean_states_per_eV_per_atom_in_ranges_from_the_fermi_level": {"−1.5 to 0 eV": 0.77, "−0.3 to 0 eV": 0.5, "0 to 0.3 eV": 0.33, "0 to 1.5 eV": 0.38}, "shares_at_the_fermi_level_percent": {"La 5d": 29, "Al 3p": 24, "Ir 5d": 24, "Ru 4d": 12, "La 4f": 2, "the rest": 8}, "states_at_the_fermi_level_per_eV_per_atom_of_its_element": {"La 5d": 0.93, "La 4f": 0.078, "Ru 4d": 0.4, "Ir 5d": 0.39, "Al 3p": 0.2}}, "structure": {"cell": {"a": 4.216, "c": 27.055}, "sites": [["La", "3a", 0, 0, 0], ["Ru", "3b", 0, 0, 0.5], ["Ir", "6c", 0, 0, 0.2339], ["Al", "6c", 0, 0, 0.135], ["Al", "6c", 0, 0, 0.4102]], "relaxed_in": "r²SCAN", "starting_structure": "a calculated one from the Alexandria database"}, "ground_state": {"method": "r²SCAN", "program": "our DFT code", "energy_above_hull_meV_per_atom": 63, "magnetic_order": "none"}, "notes_on_the_results": {"notes": ["Within 1.5 eV of the Fermi level the density of states, per eV and atom and averaged over about 0.1 eV, is highest (1.42) at the lower end of that range. Within 1.5 eV of the Fermi level it is lowest (0.23) at +0.65 eV."]}, "run_times": {"this_property": ["Our DFT code, r²SCAN single point with density of states (8 atoms, 10×10×10 k-mesh, 18×18×18 k-mesh for the density of states): 28 s on 16 vCPUs (AMD EPYC)."]}}